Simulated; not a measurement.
{"formula": "Ra2LaPaO6", "space_group": "C2/m", "property": "band gap", "method": {"name": "HSE06, without phonons or spin–orbit coupling, but for the values that name the coupling", "program": "dft", "known_error": "In our three tests on gaps that end in an empty f level, HSE06 without spin–orbit coupling lay 0 to 1.1 eV above the measured optical gap."}, "notes": ["The change that spin–orbit coupling makes to the gap is from HSE06 made self-consistent with it.", "The remaining notes are on the crystal's structure and ground state.", "Nearly all the compounds of Ra from which the hull is built are copies of like elements' compounds, so a missing competing phase is likelier than usual.", "Few compounds of Pa have been made, so a missing competing phase is likelier than usual."], "structure": {"cell": {"a": 11.041, "b": 6.377, "c": 6.445, "beta": 125.39}, "sites": [["Ra", "4i", 0.2491, 0, 0.7407], ["La", "2a", 0, 0, 0], ["Pa", "2d", 0, 0.5, 0.5], ["O", "4i", 0.2636, 0, 0.186], ["O", "8j", 0.0437, 0.2604, 0.3074]], "relaxed_in": "r²SCAN", "starting_structure": "a guess, made by putting other elements into a known structure and scaling its cell"}, "values": {"band_gap_eV": 5.2, "gap_type": "direct", "valence_top_at": "Γ", "conduction_bottom_at": "Γ", "least_direct_gap_eV": 5.2, "band_gap_with_spin_orbit_eV": 4.83, "least_direct_gap_with_spin_orbit_eV": 4.83}, "ground_state": {"method": "r²SCAN", "program": "dft", "energy_above_hull_meV_per_atom": 0, "band_gap_eV": 3.71, "band_gap_with_spin_orbit_eV": 3.32, "magnetic_order": "none"}, "run_times": {"this_property": ["HSE06 single point with band energies, 2 runs (10 atoms, 3×3×3 k-mesh): 44 s (bands at 1 k-point) and 2.7 min (bands at 6 k-points) on 16 vCPUs.", "HSE06+SOC single point with band energies (10 atoms, 3×3×3 k-mesh, bands at 1 k-point): 4.8 min on 32 vCPUs (Intel Xeon).", "Together these used 3.5 vCPU-hours."]}}